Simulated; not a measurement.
{"material": "amorphous SiO₂/largely crystalline HfO₂ with an oxide layer of 75% Ta and 25% Ba", "family": "dipole layers between amorphous silica and largely crystalline hafnia", "design": {"dopant": "Ta", "codopant": "Ba", "share": 25}, "added_cations_1e14_per_cm2": {"Ba": 1.81, "Ta": 5.44}, "method": "Learned potentials made this structure. NEP89 quenched the two films, and PET-MAD relaxed them, and then, with every mass set to 25 u, melted the middle of the stack at 5000 K, held it at 3200 K for 4.5 ps, cooled it to 1400 K in 9 ps and then to 100 K, and relaxed it. r²SCAN at 500 eV (PAW, Γ point, dipole correction) then relaxed it for up to 12 steps, towards 0.12 eV/Å. Atoms tagged 0 stayed where the potentials put them, and those tagged 2 moved as one body. The undoped stacks' and crystalline oxides' values were calculated beforehand in the DFT code, with the same PAW files. A threshold shift is the vacuum step of a blank, which is the same stack with a layer of HfO₂, less this stack's.", "check_against_measurements": "This method missed its check: for six elements, differences between mean shifts were 0.32 V off, where 0.25 was allowed and predicting no change gives 0.44. That supports a large change's direction, and not its size. The other quantities are unchecked. No measured shift was compared for Ba.", "limits": "There is no silicon channel, gate metal or fixed charge, and the layer was put at the interface by hand. The potentials have no explicit long-range electrostatics. PET-MAD's energies favour large dipoles more than r²SCAN's do, so it probably exaggerates differences between layers. The slab's free faces can set its gap. The melt's height is fixed by an assumed volume for each oxide, which the added thickness mostly repeats.", "note": "This is one small glass. Its step scatters from glass to glass by 0.6 to 1.2 V, depending on the layer, so only the mean of many is a prediction. A state's shares are as the DFT code divides it among the atoms, and another division would give other shares.", "zero_of_the_shifts": "The blank only adds HfO₂ to HfO₂, which should shift nothing, yet its vacuum step lies 0.26 ± 0.05 V from that of the stack with no layer, for an unknown cause. So the zero of these shifts is unsure by about that much, and those from the blank were mostly more negative than the measured ones.", "threshold_shift_of_all_cells_V": {"mean": -0.51, "standard_error": 0.082, "cells": 127, "mean_from_the_stack_with_no_layer": -0.246}, "r2SCAN": {"vacuum_step_hafnia_less_silica_eV": -0.663, "slab_gap_eV": 4.004, "highest_filled_state_shares": {"Si": 0.01, "O": 0.94, "Hf": 0.03, "Ta": 0.01, "Ba": 0.0}, "lowest_empty_state_shares": {"Si": 0.0, "O": 0.35, "Hf": 0.05, "Ta": 0.59, "Ba": 0.0}, "threshold_shift_V": -1.738, "largest_force_left_eV_per_angstrom": 0.071, "dopants": {"Ba": {"effective_coordination_number": 4.23, "oxygen_bond_angstrom": 2.674, "share_of_its_oxygens_on_Si": 0.62, "share_of_its_oxygens_on_Hf": 0.25}, "Ta": {"effective_coordination_number": 4.36, "oxygen_bond_angstrom": 1.892, "share_of_its_oxygens_on_Si": 0.24, "share_of_its_oxygens_on_Hf": 0.33}}, "Si_O_Si_bridges": 44, "oxygens_on_one_Si": 8, "O_O_bonds": 0}, "structure_from_the_learned_potentials": {"cell_angstrom": [10.5, 10.5, 30.0], "elements": "Si O O O O O Si Si Si O O Si O O O O Si O Si O O Si Si O O O Si O O Si O O Si Si O Si O Si O O Si Si Si O O O O O Si O O O O O O O O O Si O O O Si O Si O Si O O O Si O Hf Hf Hf O O O O O O O O O O O O Hf Hf Hf O O Hf Hf Hf O Hf Hf O Hf Hf O O O O O Hf O O O Hf Hf O Hf O O O Hf O Hf O O O O O O O O Hf O O O O O O Hf Hf Hf O Hf O O O O O O Ta O O Ta O O Ta O O Ba Ta O O O Ta O O O O O O Ba Ta", "tags": "1110001011101001010110000001010001111000110010010101001010110110100101012222112221122111111211222121212111221111211122122111122222122121222111221111111111111111111111111", "positions_angstrom": [[9.721, 5.81, 11.379], [9.054, 5.201, 9.984], [4.101, 10.138, 9.842], [1.648, 9.165, 5.746], [3.771, 7.743, 5.368], [7.476, 1.032, 6.009], [2.54, 2.271, 12.196], [8.667, 5.42, 8.422], [5.02, 5.198, 11.854], [4.236, 9.767, 15.896], [5.704, 3.796, 11.171], [5.131, 8.196, 6.155], [9.947, 9.691, 12.441], [7.151, 5.95, 8.302], [3.136, 3.356, 7.311], [5.894, 6.557, 11.503], [9.757, 3.975, 6.399], [9.196, 4.889, 12.558], [4.71, 3.02, 7.283], [3.588, 2.124, 10.928], [1.95, 4.407, 9.392], [0.182, 9.459, 6.362], [2.316, 7.725, 6.064], [6.136, 0.165, 8.031], [9.752, 8.157, 6.024], [8.655, 4.036, 7.588], [6.038, 0.501, 6.471], [1.957, 9.253, 11.291], [9.465, 2.635, 5.594], [1.984, 4.805, 10.96], [4.958, 1.707, 6.345], [1.26, 6.576, 5.645], [10.224, 6.617, 6.209], [3.499, 9.004, 10.86], [9.625, 1.783, 16.824], [5.064, 2.49, 10.394], [9.36, 7.856, 14.282], [5.891, 5.716, 7.313], [1.317, 1.88, 8.612], [0.708, 3.971, 7.116], [5.713, 10.332, 9.57], [5.858, 7.356, 16.857], [0.189, 0.71, 8.771], [9.818, 6.382, 7.781], [7.331, 8.606, 12.631], [0.458, 9.828, 7.938], [9.933, 0.17, 5.646], [6.074, 1.178, 10.518], [9.016, 1.282, 6.362], [1.547, 3.485, 11.795], [6.062, 6.858, 6.139], [10.496, 0.416, 10.336], [9.345, 1.273, 7.983], [4.539, 5.926, 8.204], [3.526, 7.619, 10.02], [2.402, 7.455, 7.674], [9.285, 7.358, 11.576], [9.585, 5.311, 5.471], [0.753, 10.29, 11.662], [3.501, 5.264, 11.294], [4.741, 8.423, 7.726], [4.619, 8.796, 12.051], [8.976, 8.387, 12.782], [5.104, 2.772, 8.827], [6.106, 8.192, 11.624], [5.697, 9.625, 5.648], [1.774, 3.389, 8.182], [0.847, 5.907, 11.206], [5.662, 4.224, 6.713], [6.616, 5.95, 17.089], [3.788, 7.325, 8.481], [6.43, 9.0, 10.206], [4.405, 4.523, 24.192], [7.906, 9.776, 24.211], [6.155, 1.859, 23.096], [7.905, 0.744, 22.818], [2.698, 7.303, 20.985], [6.019, 9.851, 20.658], [6.157, 8.481, 24.58], [4.406, 3.27, 22.608], [7.909, 8.525, 22.625], [8.243, 4.882, 19.25], [6.237, 0.874, 17.089], [6.153, 5.671, 24.625], [6.152, 0.425, 24.632], [0.863, 1.762, 19.093], [6.121, 7.332, 20.899], [2.417, 5.984, 19.321], [4.43, 8.597, 20.238], [6.419, 6.026, 19.237], [6.215, 4.573, 20.718], [4.405, 0.743, 22.81], [9.663, 6.356, 18.886], [0.956, 3.226, 20.513], [4.405, 9.778, 24.207], [0.905, 0.744, 22.811], [0.905, 4.525, 24.198], [7.829, 3.32, 20.491], [4.408, 8.523, 22.624], [6.102, 0.815, 19.192], [7.904, 4.523, 24.196], [2.232, 5.232, 17.431], [2.655, 0.427, 24.628], [4.334, 7.066, 16.193], [2.252, 5.386, 14.634], [4.367, 2.217, 19.015], [2.657, 7.113, 23.105], [9.652, 3.231, 24.571], [9.628, 2.438, 20.997], [7.888, 2.056, 18.959], [4.429, 3.626, 20.486], [0.905, 8.666, 20.583], [9.658, 8.484, 24.581], [7.898, 8.81, 20.469], [0.477, 4.896, 19.502], [4.368, 10.132, 18.714], [7.906, 5.999, 22.812], [9.654, 1.862, 23.1], [1.67, 8.057, 16.134], [9.657, 7.114, 23.106], [2.657, 5.672, 24.626], [9.647, 9.593, 17.192], [9.896, 9.933, 20.219], [2.617, 4.513, 20.713], [2.668, 2.062, 20.98], [2.656, 3.232, 24.563], [0.901, 3.271, 22.614], [9.656, 0.427, 24.632], [2.655, 1.86, 23.094], [7.905, 3.272, 22.611], [1.959, 10.335, 17.662], [9.655, 5.672, 24.626], [0.907, 5.996, 22.812], [9.667, 7.379, 20.979], [0.906, 8.522, 22.624], [9.46, 0.738, 18.595], [0.905, 9.778, 24.207], [6.156, 7.114, 23.104], [6.154, 3.229, 24.565], [2.772, 0.899, 19.248], [6.157, 2.066, 20.917], [9.764, 6.728, 16.856], [4.407, 5.996, 22.807], [2.655, 8.484, 24.578], [0.851, 7.46, 19.001], [5.404, 1.162, 14.366], [3.352, 5.374, 15.986], [8.012, 7.444, 19.058], [7.899, 0.124, 14.837], [9.575, 0.904, 15.191], [5.007, 4.883, 13.418], [1.548, 0.996, 12.388], [6.081, 10.393, 15.602], [2.59, 9.852, 20.522], [9.769, 2.251, 13.997], [8.891, 4.784, 15.111], [10.304, 8.378, 15.97], [4.514, 3.806, 15.925], [5.617, 7.833, 18.412], [3.462, 2.612, 13.438], [5.158, 3.09, 14.318], [0.334, 10.046, 14.938], [6.559, 8.492, 15.948], [7.761, 10.13, 18.944], [4.427, 5.326, 19.167], [3.238, 7.831, 18.6], [6.98, 3.277, 14.13], [8.379, 2.583, 11.94], [3.05, 8.967, 17.094]]}, "structure_after_r2SCAN": {"cell_angstrom": [10.5, 10.5, 30.0], "elements": "Si O O O O O Si Si Si O O Si O O O O Si O Si O O Si Si O O O Si O O Si O O Si Si O Si O Si O O Si Si Si O O O O O Si O O O O O O O O O Si O O O Si O Si O Si O O O Si O Hf Hf Hf O O O O O O O O O O O O Hf Hf Hf O O Hf Hf Hf O Hf Hf O Hf Hf O O O O O Hf O O O Hf Hf O Hf O O O Hf O Hf O O O O O O O O Hf O O O O O O Hf Hf Hf O Hf O O O O O O Ta O O Ta O O Ta O O Ba Ta O O O Ta O O O O O O Ba Ta", "tags": "1110001011101001010110000001010001111000110010010101001010110110100101012222112221122111111211222121212111221111211122122111122222122121222111221111111111111111111111111", "positions_angstrom": [[9.726, 5.798, 11.374], [9.057, 5.194, 9.976], [4.107, 10.134, 9.832], [1.648, 9.165, 5.746], [3.771, 7.743, 5.368], [7.476, 1.032, 6.009], [2.558, 2.285, 12.199], [8.667, 5.42, 8.422], [5.022, 5.215, 11.846], [4.314, 9.838, 15.767], [5.69, 3.796, 11.183], [5.131, 8.196, 6.155], [9.94, 9.689, 12.384], [7.151, 5.95, 8.302], [3.136, 3.356, 7.311], [5.906, 6.562, 11.474], [9.757, 3.975, 6.399], [9.238, 4.866, 12.555], [4.71, 3.02, 7.283], [3.578, 2.132, 10.905], [1.951, 4.394, 9.399], [0.182, 9.459, 6.362], [2.316, 7.725, 6.064], [6.136, 0.165, 8.031], [9.752, 8.157, 6.024], [8.655, 4.036, 7.588], [6.038, 0.501, 6.471], [1.972, 9.263, 11.295], [9.465, 2.635, 5.594], [1.991, 4.816, 10.966], [4.958, 1.707, 6.345], [1.26, 6.576, 5.645], [10.224, 6.617, 6.209], [3.508, 9.007, 10.863], [9.69, 1.88, 16.77], [5.059, 2.493, 10.396], [9.411, 7.868, 14.237], [5.891, 5.716, 7.313], [1.317, 1.88, 8.612], [0.708, 3.971, 7.116], [5.717, 10.337, 9.573], [5.926, 7.426, 16.756], [0.189, 0.71, 8.771], [9.818, 6.382, 7.781], [7.339, 8.609, 12.624], [0.458, 9.828, 7.938], [9.933, 0.17, 5.646], [6.071, 1.182, 10.514], [9.016, 1.282, 6.362], [1.566, 3.506, 11.814], [6.062, 6.858, 6.139], [10.521, 0.428, 10.332], [9.345, 1.273, 7.983], [4.539, 5.926, 8.204], [3.523, 7.626, 10.015], [2.402, 7.455, 7.674], [9.258, 7.338, 11.558], [9.585, 5.311, 5.471], [0.769, 10.301, 11.664], [3.508, 5.287, 11.28], [4.741, 8.423, 7.726], [4.638, 8.795, 12.039], [8.986, 8.386, 12.756], [5.104, 2.772, 8.827], [6.122, 8.194, 11.61], [5.697, 9.625, 5.648], [1.774, 3.389, 8.182], [0.85, 5.918, 11.186], [5.662, 4.224, 6.713], [6.656, 6.006, 16.998], [3.788, 7.325, 8.481], [6.449, 9.008, 10.195], [4.448, 4.58, 24.077], [7.948, 9.833, 24.096], [6.197, 1.916, 22.981], [7.948, 0.801, 22.703], [2.742, 7.365, 20.872], [6.056, 9.917, 20.525], [6.199, 8.538, 24.465], [4.448, 3.327, 22.493], [7.951, 8.582, 22.51], [8.295, 4.96, 19.184], [6.284, 0.938, 16.951], [6.195, 5.728, 24.51], [6.194, 0.482, 24.517], [0.925, 1.835, 18.981], [6.161, 7.394, 20.784], [2.464, 6.043, 19.206], [4.468, 8.655, 20.12], [6.46, 6.082, 19.144], [6.254, 4.631, 20.618], [4.448, 0.8, 22.695], [9.712, 6.433, 18.833], [1.006, 3.288, 20.403], [4.447, 9.835, 24.092], [0.947, 0.801, 22.696], [0.947, 4.582, 24.083], [7.86, 3.379, 20.386], [4.45, 8.58, 22.509], [6.145, 0.878, 19.065], [7.946, 4.58, 24.081], [2.313, 5.319, 17.303], [2.697, 0.484, 24.513], [4.409, 7.152, 16.083], [2.323, 5.468, 14.528], [4.417, 2.28, 18.894], [2.699, 7.17, 22.99], [9.694, 3.288, 24.456], [9.666, 2.467, 20.85], [7.898, 2.158, 18.818], [4.468, 3.682, 20.378], [0.957, 8.738, 20.477], [9.7, 8.541, 24.466], [7.934, 8.88, 20.353], [0.536, 4.952, 19.376], [4.412, 10.186, 18.573], [7.948, 6.056, 22.697], [9.697, 1.919, 22.985], [1.739, 8.118, 16.074], [9.699, 7.172, 22.991], [2.699, 5.729, 24.51], [9.721, 9.713, 17.07], [9.942, 9.994, 20.115], [2.66, 4.572, 20.601], [2.719, 2.123, 20.859], [2.699, 3.289, 24.448], [0.943, 3.328, 22.499], [9.698, 0.484, 24.517], [2.698, 1.918, 22.979], [7.947, 3.329, 22.496], [2.029, 10.416, 17.53], [9.697, 5.729, 24.511], [0.949, 6.053, 22.697], [9.716, 7.429, 20.862], [0.948, 8.579, 22.509], [9.495, 0.863, 18.535], [0.947, 9.835, 24.092], [6.198, 7.171, 22.989], [6.196, 3.286, 24.45], [2.821, 0.972, 19.116], [6.203, 2.121, 20.8], [9.824, 6.793, 16.796], [4.449, 6.054, 22.692], [2.698, 8.541, 24.463], [0.903, 7.534, 18.9], [5.52, 1.201, 14.195], [3.437, 5.453, 15.866], [8.053, 7.523, 18.948], [8.001, 0.198, 14.741], [9.682, 0.915, 15.173], [5.024, 4.926, 13.415], [1.569, 1.006, 12.38], [6.155, 10.441, 15.476], [2.632, 9.919, 20.384], [9.888, 2.27, 13.988], [9.059, 4.732, 15.16], [10.377, 8.427, 15.906], [4.521, 3.816, 15.893], [5.673, 7.914, 18.304], [3.501, 2.628, 13.424], [5.209, 3.128, 14.301], [0.423, 10.057, 14.822], [6.65, 8.556, 15.851], [7.82, 10.216, 18.842], [4.475, 5.384, 19.065], [3.285, 7.889, 18.5], [7.03, 3.378, 14.158], [8.359, 2.56, 12.033], [3.145, 9.047, 17.001]]}, "run_times": ["melt and quench of 2 cells with the learned potential PET-MAD, 64 runs (169 atoms): 2,035 to 5,130 s each on 4 vCPUs (AMD EPYC, Intel Xeon).", "r²SCAN relaxation, 128 runs (169 atoms): 124 to 1,449 s each on 16 vCPUs (AMD EPYC, Intel Xeon).", "HSE06 single point, 4 runs (169 atoms): 440 to 736 s each on 16 vCPUs (AMD EPYC, Intel Xeon)."]}